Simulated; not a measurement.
{"formula": "YCoAl", "space_group": "Pnma", "property": "magnetic ground state among collinear orders", "method": {"name": "r²SCAN", "program": "dft", "known_error": "On metals of V to Ni other than oxides and halides in our tests, it told rightly whether a magnet has a net moment or is an antiferromagnet in 82 of 96, made strong magnets' net moments 14% too large on average, and gave moments to 13 of 22 that have no magnetic order. Its competing phases and elements may have used any of our builds. Put on one zero, their energies agreed within 0.13 meV per atom in nine of ten, but about one magnetic run in fifty ended in another state."}, "notes": ["The moments are spins alone, and a site's is that within a sphere whose radius is about 0.4 of its atom's shortest bond.", "r²SCAN puts the magnetic metals Cr, Fe and Co too low in energy beside many of their compounds, so one that has been made can seem unstable, most of all where that element is among its competing phases.", "Plain r²SCAN's moments in the antiferromagnetic metals that we tested were about right where the measured ones are large, but 1 to 2 μB too high where those are about 2 μB or less. Plain r²SCAN also gives moments, small or large, to many metals that have no magnetic order."], "caution": "Some of these results are doubtful; see the notes after them.", "structure": {"cell": {"a": 6.736, "b": 4.056, "c": 7.885}, "sites": [["Y", "4c", 0.0311, 0.25, 0.1766], ["Co", "4c", 0.2719, 0.25, 0.8698], ["Al", "4c", 0.1362, 0.25, 0.5533]], "relaxed_in": "r²SCAN", "starting_structure": "a calculated one from the Open Quantum Materials Database"}, "values": {"magnetic_order": "antiferromagnetic", "kind_of_order_is_decided_in_this_method": true, "net_moment_μB_per_formula_unit": 0.0, "site_moments_μB": {"Y": [0.06, -0.06], "Co": [0.96, -0.96]}, "list_of_orders": [{"order": "the ground state's order (spins opposed in none of the Co–Co pairs at 3.85 Å, all at 4.01 Å, none at 6.85 Å and half at 6.88 Å)", "energy_meV_per_magnetic_atom": -22}, {"order": "spins opposed in none of the Co–Co pairs at 3.85 Å, all at 4.01 Å, all at 6.85 Å and half at 6.88 Å", "energy_meV_per_magnetic_atom": -20}, {"order": "spins opposed in half of the Co–Co pairs at 3.85 Å, all at 4.01 Å, half at 6.85 Å and half at 6.88 Å (0.7 μB on Co)", "energy_meV_per_magnetic_atom": -14.4}, {"order": "spins opposed in all of the Co–Co pairs at 3.85 Å, all at 4.01 Å, none at 6.85 Å and half at 6.88 Å (0.6 μB on Co)", "energy_meV_per_magnetic_atom": -5.7}, {"order": "no moments", "energy_meV_per_magnetic_atom": 0}]}, "ground_state": {"method": "r²SCAN", "program": "dft", "energy_above_hull_meV_per_atom": 37}, "notes_on_the_results": {"notes": ["By their coarse meshes of k-points, the list's energies can be several meV off.", "Another structure of this formula, one built by analogy with a form of YCoGa, in space group Pnma too but with its atoms arranged differently, lies 32 meV per atom below the crystal.", "Spins are parallel out to 3.86 Å, and opposed in all of the Co–Co pairs at 4.06 Å and in half at 4.22 Å. The spins form (010) layers 2.0 Å apart, two up and two down. Only some starts reach its moments, and DFT often gives such a metal moments that the real one lacks, so this one's may not be real.", "This is the lowest state found from 15 collinear starts. The list's distances and energies, per Co, are from rougher runs with fewer k-points, on the structure relaxed from parallel spins. With the two compared states relaxed and with the full k-points, this state lies 26 meV per Co below the state without moments. The list leaves out further states, from −5.5 up.", "In its magnetic order, a distortion shifts atoms by up to 0.01 Å, which is averaged out in the structure that is given."]}}